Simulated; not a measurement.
{"formula": "K2NaRhF6", "space_group": "Fm-3m", "property": "orbital make-up of the electronic states", "method": {"name": "r²SCAN, with Löwdin's projections of the states", "program": "our DFT code", "known_error": "In our tests on 61 crystals, our DFT code and VASP agreed within 0.05 eV on a centre and 1 point on a share nine times in ten, but another choice of orbitals often changes a share by 10 to 60% of itself, and typically moves a centre by 0.1 eV, or by 0.3 for an early metal's d and 0.7 for a metal's p."}, "notes": ["Our DFT code projects the states on free atoms' orbitals, made orthogonal by Löwdin's method, and our own script averages over energy, so counts and shares are approximate.", "A shell's centre is the mean energy of the middle 80% of its filled states, over all its element's atoms, and its marks are the means around their 10% and 90% points. Its count includes its share of the bonds, so a formally empty shell has one too.", "What a shell has below the lowest energy that is counted, as in the 2s bands of N, O and F, is left out, so its count can be short.", "Energies are from the valence-band top, and states are counted down to −12 eV, or −17 for K 3p. A shell may have gaps between its marks, so its centre is a mean and needn't be a level. Weight in a distant band can pull a mark far out, and the centre too.", "The shares of the highest filled and the lowest empty state are means over any states that are degenerate with them. Those within 0.3 eV can differ, since a flatter band nearby can outweigh that state.", "The rest of the states lies in shells that aren't named, such as most elements' outer s, or in no orbital, as between the atoms. Most metals' empty p shells aren't projected on, so their neighbours' counts and shares take in part of that weight.", "The remaining notes are on the crystal's structure and ground state.", "In our tests on compounds of Rh, Ir, Pd, Pt or Au with oxygen or a halogen, the gap in r²SCAN was typically 30 to 50% narrower than HSE06's, which may itself be too wide."], "values": {"filled_shells": {"K 3p": {"electrons_per_atom": 6.0, "centre_eV": -12.3, "lower_mark_eV": -12.4, "upper_mark_eV": -12.3}, "Rh 4d": {"electrons_per_atom": 7.1, "centre_eV": -1.88, "lower_mark_eV": -5.8, "upper_mark_eV": 0.0}, "F 2p": {"electrons_per_atom": 5.7, "centre_eV": -4.11, "lower_mark_eV": -5.6, "upper_mark_eV": -2.8}}, "shares_within_0.3_eV_of_the_valence_band_top_percent": {"Rh 4d": 74, "F 2p": 25, "the rest": 1}, "shares_within_0.3_eV_of_the_conduction_band_bottom_percent": {"Rh 4d": 67, "F 2p": 26, "the rest": 7}, "shares_of_the_highest_filled_state_percent": {"Rh 4d": 72, "F 2p": 28, "the rest": 1}, "shares_of_the_lowest_empty_state_percent": {"Rh 4d": 68, "F 2p": 23, "the rest": 9}}, "structure": {"cell": {"a": 8.329}, "sites": [["K", "8c", 0.25, 0.25, 0.25], ["Na", "4a", 0, 0, 0], ["Rh", "4b", 0.5, 0.5, 0.5], ["F", "24e", 0.2626, 0, 0]], "relaxed_in": "r²SCAN", "starting_structure": "a measured one from the Crystallography Open Database"}, "ground_state": {"method": "r²SCAN", "program": "our DFT code", "energy_above_hull_meV_per_atom": 0, "magnetic_order": "none"}, "notes_on_the_results": {"notes": ["The highest energy at which K 3p holds most of the states is −12.20 eV, and the next band begins 5.85 eV above that."]}, "run_times": {"this_property": ["Our DFT code, r²SCAN single point with density of states (10 atoms, 5×5×5 k-mesh, 12×12×12 k-mesh for the density of states): 4 s on 16 vCPUs (AMD EPYC)."]}}